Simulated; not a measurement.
{"title": "H₂O breaking the Si–N back bond of (*N)₃SiF, on amorphous Si₃N₄ with 4.3 NH₂ and 4.3 NH per nm², at site 1", "sort": "cleavage of a back bond", "process": "chemical etching, by neutral molecules or atoms in a vacuum, with no ions, light or solvent", "equation": "(*N)₃SiF + H₂O(g) → (*N)₂SiF(OH) + *NH", "notation": "A star marks an atom that is bound to the rest of the solid, a dot a dangling bond, and (g) one molecule or atom in the gas.", "surface": "amorphous Si₃N₄ with 4.3 NH₂ and 4.3 NH per nm². On the reacting Si atom, F took the place of NH₂. The values are those of this slab's site 1 alone, and a glass's other sites can differ widely, even with the same formula.", "molecules": ["H₂O, water"], "series": [{"series": "A molecule breaks one of a surface atom's bonds (the proton's relay: none; the surface: amorphous Si₃N₄ with 4.3 NH₂ and 4.3 NH per nm²; the site: 1; the bond: to *N (a back bond); the atom's end groups: F; the atom's bonds to the solid: 3)", "what_changes": "the etchant", "here": "H₂O"}, {"series": "A molecule breaks one of a surface atom's bonds (the etchant: H₂O; the proton's relay: none; the surface: amorphous Si₃N₄ with 4.3 NH₂ and 4.3 NH per nm²; the site: 1; the bond: to *N (a back bond); the atom's bonds to the solid: 3)", "what_changes": "the atom's end groups", "here": "F"}, {"series": "A molecule breaks one of a surface atom's bonds (the etchant: H₂O; the proton's relay: none; the atom's end groups: F; the atom's bonds to the solid: 3; the kind of bond: one to the solid)", "what_changes": "the surface and its site, and where an atom has unlike bonds the one that breaks", "here": "amorphous Si₃N₄ with 4.3 NH₂ and 4.3 NH per nm²; site 1; (*N)₃SiF; bond to *N (a back bond)"}, {"series": "A molecule breaks one of a surface atom's bonds (the etchant: H₂O; the proton's relay: none; the surface: amorphous Si₃N₄ with 4.3 NH₂ and 4.3 NH per nm²; the site: 1; the atom's end groups at first: F; the kind of bond: one to the solid; the earlier steps' gas: HF)", "what_changes": "the number of earlier steps on that atom", "here": "0, (*N)₃SiF, bond to *N (a back bond)"}], "method": {"slab": "The slab was cut from a glass that learned NEP potentials quenched from the melt, and that r²SCAN+rVV10 relaxed to zero stress. Its lower part is held, and the cut bonds there are capped with H. The learned PET-MAD-S 1.6 annealed both the glass and the slab's top, and r²SCAN+rVV10 then chose among several forms. For this record DFT relaxed all but the 39 held atoms of the slab's 103 (Si₃₁N₄₅H₂₆F), in a periodic cell of 10.73 by 10.87 Å at 87° (1.16 nm²) that is 22.5 Å high.", "dft": "Plane-wave PAW DFT, with a cutoff of 570 eV (around which the plane waves fade out), the Γ point alone, Gaussian smearing of 0.01 eV and a dipole correction. Each gas is one molecule in a box, at the same cutoff. Structures were converged on r²SCAN+rVV10's own forces, to 0.03 eV/Å unless a doubt says otherwise, by our optimiser, in which a learned potential only chooses the next point. Each energy is then a single point with a search for lower electronic states, magnetic ones included. The values in HSE06-D3(BJ), rev-vdW-DF2, RPBE and ωB97M-V are such single points on r²SCAN+rVV10's structures, and not those methods' own minima or saddles. RPBE has no dispersion term, so can put a state that dispersion binds, as it does a large adsorbed molecule, far too high.", "search": "Paths were searched with the potential PET-MAD (PET-MAD-S 1.6, learned from r²SCAN without spin), with D3(BJ) added. From 3 choices of reacting atoms it relaxed 162 poses with the bonds half made, tried to climb from 12 of them to saddles, and drove the bonds from 16 other starts, and found 27 paths, repeats included. 5 of the lowest paths were then tried in DFT. The record gives one that runs downhill from the gas if there is one, and otherwise the lowest, preferring those without side reactions. Each saddle has a negative curvature in DFT, and was followed down on both sides. A lower path, or another reaction altogether, may exist. Any barrier between the gas and the path's start wasn't searched for in DFT. Beside those counts, a second search from 28 new starts, with another learned potential, offered DFT two further paths. The path that is given came from it. The lowest product was also sought by a second search, from new starts.", "zero_point_terms": "They are harmonic, from the vibrations of 10 atoms at and around the reacting bonds, with all the others held.", "warnings": "The optimiser's points go through the program's interface for dynamics, which can warn of a trajectory's energy whenever the search jumps to an unrelated structure. A real change of electronic state at a given structure shows against its single point, and is then listed as a doubt."}, "known_errors": ["Where 17 saddles from the same search were set against experiments, mostly for small molecules on silicon and metals, r²SCAN+rVV10's energy from the gas was off by 0.38 eV on average (70% of their mean size), and too low in 16. Against seven measured activation energies of eliminations from silanes, halodisilanes and germanes in the gas, r²SCAN+rVV10 with zero-point terms was off by 0.18 eV on average (8%), and missed our mark on the changes between like reactions (0.28 eV off, or about 100% of their mean size). On those molecules ωB97M-V (7%) and CCSD(T) (5%) met our marks. The highest step of one atom's removal didn't predict the measured activation energies of eight whole etches of Si and SiO₂, and missed our mark. Three of those, all by halogens or their atoms, had a stage for which no path to a stable product was found, and the other five were off by 0.8 eV on average (about 80%).", "In a random 44 steps with a whole barrier, a harder search from another seed moved that by a mean 0.04 eV (3%), and lowered no highest saddle by over 0.05 eV, but in two it found only a barrier 0.3 or 0.5 eV (5 or 48%) higher. Of eight with a partial or stray path, it lowered one by 1.05 eV (75% of those barriers' mean). Of 11 with no barrier, it gave a saddle in one. ", "Energies are electronic ones, extrapolated to no smearing, with no zero-point, thermal or entropy terms and no spin–orbit coupling. They hold for this slab and coverage, and the slab's size wasn't varied for this case."], "doubts": ["This is one patch of 1.2 nm² of one glass, whose sites differ from each other and from other patches'. Its top has tetrahedra that share an edge, which may be unusually reactive."], "reacting_bonds": {"mechanism_searched": "The reacting Si atom gains OH, and the N atom from which it parts gains H.", "site_and_mechanism": "directly", "bonds_to_form": ["Si71–O104", "N58–H105"], "bonds_to_break": ["O104–H105", "Si71–N58"]}, "outcome": "One saddle was found on the path.", "values": [{"quantity": "barrier", "definition": "The energy of the saddle less that of the adsorbed complex. The path itself starts 0.14 eV above the latter, and no barrier between those two was calculated.", "eV": {"r²SCAN+rVV10": 0.98, "HSE06-D3(BJ)": 1.06, "rev-vdW-DF2": 0.94, "RPBE": 1.14, "ωB97M-V": 1.13}, "agreement": "The slab's 4 methods with dispersion span 0.19 eV, or 19% of r²SCAN+rVV10's value.", "zero_point_term_to_add_eV": {"r²SCAN+rVV10": -0.06}}, {"quantity": "saddle's energy from the gas", "definition": "The energy of the saddle less that of the reactants apart. It's negative where the saddle lies below the gas's level.", "eV": {"r²SCAN+rVV10": 0.34, "HSE06-D3(BJ)": 0.43, "rev-vdW-DF2": 0.36, "RPBE": 0.94, "ωB97M-V": 0.53}, "agreement": "The slab's 4 methods with dispersion agree on the sign, and span 0.19 eV, or 56% of r²SCAN+rVV10's value. RPBE, without dispersion, has the same sign as r²SCAN+rVV10.", "zero_point_term_to_add_eV": {"r²SCAN+rVV10": 0.02}}, {"quantity": "reverse barrier", "definition": "The energy of the saddle less that of the path's end.", "eV": {"r²SCAN+rVV10": 1.98, "HSE06-D3(BJ)": 1.98, "rev-vdW-DF2": 1.81, "RPBE": 2.0, "ωB97M-V": 2.14}, "agreement": "The slab's 4 methods with dispersion span 0.33 eV, or 17% of r²SCAN+rVV10's value.", "zero_point_term_to_add_eV": {"r²SCAN+rVV10": -0.09}}, {"quantity": "adsorption energy", "definition": "The energy of the adsorbed complex less that of the reactants apart. It's negative where the gas binds, before it reacts. Only places near the reacting sites were searched.", "eV": {"HSE06-D3(BJ)": -0.63, "rev-vdW-DF2": -0.58, "RPBE": -0.21, "ωB97M-V": -0.6}, "zero_point_term_to_add_eV": {"r²SCAN+rVV10": 0.09}}, {"quantity": "reaction energy", "definition": "The energy of the path's end less that of the reactants apart. It's negative where the step releases energy. The product is the minimum in which this path ends, and may not be the lowest.", "eV": {"r²SCAN+rVV10": -1.65, "HSE06-D3(BJ)": -1.55, "rev-vdW-DF2": -1.45, "RPBE": -1.06, "ωB97M-V": -1.61}, "agreement": "The slab's 4 methods with dispersion agree on the sign, and span 0.20 eV, or 12% of r²SCAN+rVV10's value. RPBE, without dispersion, has the same sign as r²SCAN+rVV10.", "zero_point_term_to_add_eV": {"r²SCAN+rVV10": 0.12}}], "rate_constants": {"about": "log₁₀ of rates in s⁻¹ over one saddle at one site, by harmonic transition-state theory. Each takes its method's energies, and r²SCAN+rVV10's quantum vibrations of the atoms that the zero-point terms cover, with those under 50 cm⁻¹ raised to that. The spread is that of the methods with dispersion. It isn't the whole error, since tunnelling, other paths, anharmonic motion and the other atoms' entropy are left out. None is given where a barrier is too low for the theory, or from a molecule that the method binds by under 3kT. They haven't been checked against measurements, and aren't rates of growth or etching.", "tables": [{"of": "From the gas over the saddle. It's for a free site and an ideal gas at 1 Torr, and holds while adsorbed molecules mostly desorb again. None is given where they would mostly fill the site.", "rates": [{"celsius": 25, "log10_per_second": {"r²SCAN+rVV10": -3.9, "HSE06-D3(BJ)": -5.5, "rev-vdW-DF2": -4.3, "RPBE": -14.1, "ωB97M-V": -7.3}, "spread_in_decades": 3.4}, {"celsius": 250, "log10_per_second": {"r²SCAN+rVV10": -1.7, "HSE06-D3(BJ)": -2.6, "rev-vdW-DF2": -1.9, "RPBE": -7.4, "ωB97M-V": -3.6}, "spread_in_decades": 1.9}, {"celsius": 600, "log10_per_second": {"r²SCAN+rVV10": -0.4, "HSE06-D3(BJ)": -0.9, "rev-vdW-DF2": -0.5, "RPBE": -3.9, "ωB97M-V": -1.5}, "spread_in_decades": 1.1}]}, {"of": "From the adsorbed complex over the saddle. The molecule can desorb instead, so this doesn't rank gases by how readily they react.", "rates": [{"celsius": 25, "log10_per_second": {"r²SCAN+rVV10": -3.5, "HSE06-D3(BJ)": -5.0, "rev-vdW-DF2": -2.9, "RPBE": -6.3, "ωB97M-V": -6.2}, "spread_in_decades": 3.3}, {"celsius": 250, "log10_per_second": {"r²SCAN+rVV10": 2.9, "HSE06-D3(BJ)": 2.1, "rev-vdW-DF2": 3.2, "RPBE": null, "ωB97M-V": 1.4}, "spread_in_decades": 1.8}, {"celsius": 600, "log10_per_second": {"r²SCAN+rVV10": 6.2, "HSE06-D3(BJ)": 5.7, "rev-vdW-DF2": 6.4, "RPBE": null, "ωB97M-V": 5.3}, "spread_in_decades": 1.1}]}, {"of": "Backwards from the path's end over the saddle.", "rates": [{"celsius": 25, "log10_per_second": {"r²SCAN+rVV10": -19.6, "HSE06-D3(BJ)": -19.6, "rev-vdW-DF2": -16.7, "RPBE": -19.9, "ωB97M-V": -22.3}, "spread_in_decades": 5.6}, {"celsius": 250, "log10_per_second": {"r²SCAN+rVV10": -6.0, "HSE06-D3(BJ)": -6.0, "rev-vdW-DF2": -4.3, "RPBE": -6.1, "ωB97M-V": -7.5}, "spread_in_decades": 3.2}, {"celsius": 600, "log10_per_second": {"r²SCAN+rVV10": 1.2, "HSE06-D3(BJ)": 1.2, "rev-vdW-DF2": 2.2, "RPBE": 1.1, "ωB97M-V": 0.3}, "spread_in_decades": 1.9}]}]}, "notes": ["A separate search over sites and conformers found no product of this equation alone that lies more than 0.05 eV below this path's."], "states": {"about": "All of these are r²SCAN+rVV10's, unless a key names another method. An atom's number is its place in the cell, and a bonded neighbour is any atom within about 1.3 times the sum of the covalent radii, which at a saddle can be a mere contact. Energies count from the surface before the step, with any arriving gas far away. An imaginary wavenumber is from DFT's curvature along a direction that the optimiser's model gave, so its size is a lower limit. Stiff vibrations are the harmonic ones above 1300 cm⁻¹, of the atoms around the reacting bonds alone. A slab's gap and edges are those of the whole thin slab at its k-points, surface states and underside included, so they aren't the material's own. Where a molecule has no bound empty level, its LUMO is a state of its box. The dipole is the whole cell's, and is positive where its positive end is on top.", "in_order": [{"state": "the surface before the step", "is": "a minimum", "lengths_Å": {"Si71–N58": 1.78}, "bonded_neighbours_Å": {"N58": "Si41 1.75, Si61 1.76, Si71 1.78", "Si71": "F103 1.59, N66 1.73, N70 1.76, N58 1.78"}, "bader_charges_e": {"N58": -2.38, "Si71": 3.23}, "gap_eV": {"r²SCAN+rVV10": 3.9, "HSE06-D3(BJ)": 4.61}, "band_edges_from_the_vacuum_eV": {"r²SCAN+rVV10": {"highest_filled": -4.92, "lowest_empty": -1.01}, "HSE06-D3(BJ)": {"highest_filled": -5.55, "lowest_empty": -0.94}}, "dipole_e_Å": 0.23}, {"state": "the arriving gas", "is": "a molecule of H₂O", "lengths_Å": {"O104–H105": 0.96}, "stiff_vibrations_per_cm": [1643, 3811, 3912], "bonded_neighbours_Å": {"O104": "H105 0.96, H106 0.96", "H105": "O104 0.96"}, "bader_charges_e": {"O104": -1.14, "H105": 0.57}, "homo_lumo_gap_eV": {"r²SCAN+rVV10": 7.22, "HSE06-D3(BJ)": 7.97}}, {"state": "the adsorbed complex", "is": "a minimum off the path, the lowest that was found with the gas whole, which may lie at another site", "lengths_Å": {"O104–H105": 0.98, "H105–N72": 1.92, "O104–H87": 2.06}, "stiff_vibrations_per_cm": [1688, 3406, 3822], "bonded_neighbours_Å": {"N72": "H90 1.01, Si69 1.76, Si59 1.77", "H87": "N68 1.02", "O104": "H106 0.96, H105 0.98", "H105": "O104 0.98"}, "bader_charges_e": {"N72": -1.94, "H87": 0.46, "O104": -1.21, "H105": 0.6, "sum over the atoms from the gas": -0.03}, "gap_eV": {"r²SCAN+rVV10": 3.93, "HSE06-D3(BJ)": 4.68}, "dipole_e_Å": 0.12}, {"state": "the path's start", "is": "a minimum", "energy_eV": -0.5, "lengths_Å": {"Si71–O104": 3.93, "N58–H105": 2.97, "O104–H105": 0.97, "Si71–N58": 1.79}}, {"state": "the saddle", "is": "a saddle", "energy_eV": 0.34, "lengths_Å": {"Si71–O104": 1.85, "N58–H105": 1.47, "O104–H105": 1.08, "Si71–N58": 2.24}, "angles_deg": {"H105–O104–Si71": 88, "N58–Si71–O104": 70, "O104–H105–N58": 136, "Si71–N58–H105": 65}, "imaginary_wavenumber_per_cm": 400, "stiff_vibrations_per_cm": [1553, 2088, 2640], "bonded_neighbours_Å": {"N58": "Si61 1.71, Si41 1.72, Si71 2.24", "Si71": "F103 1.62, N70 1.76, N66 1.78, N58 2.24, O104 1.85", "O104": "H106 1.02, H105 1.08, Si71 1.85", "H105": "O104 1.08"}, "bader_charges_e": {"N58": -2.25, "Si71": 3.19, "O104": -1.38, "H105": 0.6, "sum over the atoms from the gas": -0.16}, "gap_eV": {"r²SCAN+rVV10": 3.93, "HSE06-D3(BJ)": 4.64}, "dipole_e_Å": 0.2}, {"state": "the path's end", "is": "a minimum", "energy_eV": -1.65, "lengths_Å": {"Si71–O104": 1.64, "N58–H105": 1.01, "O104–H105": 2.07, "Si71–N58": 3.33}, "stiff_vibrations_per_cm": [3544, 3759], "bonded_neighbours_Å": {"N58": "H105 1.01, Si61 1.70, Si41 1.70", "Si71": "F103 1.61, O104 1.64, N70 1.72, N66 1.74", "O104": "H106 0.97, Si71 1.64", "H105": "N58 1.01"}, "bader_charges_e": {"N58": -2.03, "Si71": 3.28, "O104": -1.44, "H105": 0.41, "sum over the atoms from the gas": -0.42}, "gap_eV": {"r²SCAN+rVV10": 3.86, "HSE06-D3(BJ)": 4.55}, "dipole_e_Å": 0.26}]}, "structures": {"about": "Positions in Å of the reacting groups and the atoms that hold them, with the vacuum along +z. The minima and saddles are r²SCAN+rVV10's. The slab is periodic in its plane, so two bonded atoms may be printed a cell apart.", "the path's start": "Si41 10.53 0.27 10.89; N58 10.49 1.35 12.27; Si61 9.45 2.77 12.30; N66 12.95 2.70 12.58; N70 13.06 -0.02 13.31; Si71 12.01 1.39 13.20; F103 11.58 1.75 14.69; O104 9.03 -0.17 15.24; H105 8.76 0.17 14.37; H106 9.83 -0.67 15.02", "the saddle": "Si41 10.50 0.32 10.90; N58 10.35 1.41 12.22; Si61 9.40 2.83 12.26; N66 12.89 2.62 12.55; N70 13.18 -0.09 13.38; Si71 12.16 1.34 13.55; F103 12.45 2.07 14.96; O104 10.73 0.50 14.38; H105 10.14 0.71 13.50; H106 10.82 -0.52 14.42", "the path's end": "Si41 10.49 0.30 10.88; N58 10.15 1.41 12.12; Si61 9.33 2.89 12.25; N66 13.03 2.64 12.66; N70 13.40 -0.14 13.44; Si71 12.95 1.45 13.92; F103 14.03 1.93 15.01; O104 11.51 1.38 14.70; H105 10.33 1.04 13.04; H106 11.29 0.49 14.99"}, "run_times": ["r²SCAN+rVV10 relaxation, with the learned potential PET-MAD choosing the steps, 9 runs (103 to 106 atoms): 31 to 120 s each on 16 vCPUs (AMD EPYC, Intel Xeon).", "r²SCAN+rVV10 single point, with a search for lower electronic states, 12 runs (103 to 106 atoms): 35 to 112 s each on 16 vCPUs (AMD EPYC, AMD EPYC 9R45, Intel Xeon).", "search for the lowest product with the learned potential PET-MAD and D3(BJ) (106 atoms): 638 s on 16 vCPUs (AMD EPYC).", "search for the step's paths with the learned potential PET-MAD and D3(BJ) (106 atoms): 2,517 s on 16 vCPUs (Intel Xeon).", "starts for a second search with the learned potential PET-MAD and D3(BJ) (106 atoms): 279 s on 8 vCPUs (AMD EPYC).", "searches for saddles and their ends with a learned potential, and not DFT (106 atoms): 30 s on one shared H100.", "single points on a second search's paths with the learned potential PET-MAD and D3(BJ) (106 atoms): 213 s on 4 vCPUs (AMD EPYC).", "r²SCAN+rVV10 relaxation of a molecule in the DFT code, with the learned potential PET-MAD choosing the steps (3 atoms): 12 s on 8 vCPUs (AMD EPYC).", "r²SCAN+rVV10 single point of a molecule in the DFT code, with a search for lower electronic states (3 atoms): 12 s on 8 vCPUs (AMD EPYC).", "r²SCAN+rVV10 search for saddles and their ends in the DFT code, with the learned potential PET-MAD choosing the steps (106 atoms): 621 s on 16 vCPUs (Intel Xeon).", "first guesses at the step's saddles with the learned potential PET-MAD and D3(BJ) (106 atoms): 340 s on 16 vCPUs (AMD EPYC).", "relaxations with a learned potential, and not DFT (106 atoms): 39 s on one shared H100.", "checks of the proposed structures with the learned potential PET-MAD and D3(BJ) (106 atoms): 27 s on 8 vCPUs (AMD EPYC).", "rev-vdW-DF2 single point of a molecule in the DFT code, with a search for lower electronic states (3 atoms): 13 s on 8 vCPUs (AMD EPYC).", "RPBE single point of a molecule in the DFT code, with a search for lower electronic states (3 atoms): 6 s on 8 vCPUs (AMD EPYC).", "HSE06-D3(BJ) single point of a molecule in the DFT code, with a search for lower electronic states (3 atoms): 12 s on 8 vCPUs (AMD EPYC).", "ωB97M-V single point of a molecule in the DFT code, with a search for lower electronic states (3 atoms): 32 s on 8 vCPUs (AMD EPYC).", "rev-vdW-DF2 single point, with a search for lower electronic states (103 atoms): 27 s on 16 vCPUs (AMD EPYC).", "RPBE single point, with a search for lower electronic states (103 atoms): 18 s on 16 vCPUs (AMD EPYC).", "HSE06-D3(BJ) single point, with a search for lower electronic states (103 atoms): 128 s on 16 vCPUs (AMD EPYC).", "ωB97M-V single point, with a search for lower electronic states (103 atoms): 379 s on 16 vCPUs (AMD EPYC).", "rev-vdW-DF2 single points on 3 structures in the DFT code, with a search for lower electronic states (106 atoms): 135 s on 16 vCPUs (Intel Xeon).", "RPBE single points on 3 structures in the DFT code, with a search for lower electronic states (106 atoms): 56 s on 16 vCPUs (AMD EPYC).", "HSE06-D3(BJ) single points on 3 structures in the DFT code, with a search for lower electronic states (106 atoms): 472 s on 16 vCPUs (Intel Xeon).", "ωB97M-V single points on 3 structures in the DFT code, with a search for lower electronic states (106 atoms): 1,065 s on 16 vCPUs (AMD EPYC).", "r²SCAN+rVV10 force constants by finite differences in the DFT code, 4 runs (103 to 106 atoms): 345 to 1,013 s each on 16 vCPUs (AMD EPYC, Intel Xeon).", "r²SCAN+rVV10 force constants by finite differences in the DFT code (3 atoms): 34 s on 8 vCPUs (AMD EPYC)."]}